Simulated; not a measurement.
{"formula": "CdSe", "space_group": "F-43m", "property": "point defect", "of": {"defect": "O on Se's site"}, "method": {"name": "HSE06 supercell at one k-point, with the atoms held where r²SCAN+rVV10 left them after a search in PBEsol, and corrected for its size", "program": "VASP 6.6.1, with our DFT code for the band gap and the permittivities, and pydefect 0.10.1 for the correction", "known_error": "This sort of defect wasn't checked systematically, but donors' levels deeper than 0.1 eV were 0.3 eV from measured ones on average, and anion vacancies' 0.5 eV."}, "notes": ["Charges from +2 to −2 were calculated, in a supercell of 54 atoms whose images lie 12.9 Å apart. There, at one mean-value k-point, away from Γ, VASP relaxed 15 defect structures with PBEsol, and then, with r²SCAN+rVV10, the best at each charge that the defect held. A relaxation stops, often at its first step in the second functional, once it is predicted to gain under 4 meV more in the first or 8 meV in the second, and that gain is counted. One that runs out of steps may have up to 50 meV left. The size correction (after Kumagai and Oba) uses a static permittivity of 9.9.", "VASP then ran HSE06 on one of the defect's structures and on the perfect cell, with the atoms held. Those are the states that were stable in r²SCAN or might become so, and the hybrid hasn't tested any other charge. The valence-band top is the perfect cell's highest level, moved by r²SCAN's step from its k-point to the true top, and the gap of 1.5 eV is HSE06's by our DFT code.", "An electron that might trap itself beside it wasn't sought. Only the nearest neighbours are listed, so longer bonds may be left out."], "caution": "The crystal's structure or ground state is in some doubt; see the notes after the results.", "structure": {"cell": {"a": 6.101}, "sites": [["Cd", "4a", 0, 0, 0], ["Se", "4c", 0.25, 0.25, 0.25]], "relaxed_in": "r²SCAN+rVV10", "starting_structure": "a calculated one from the Materials Project"}, "values": {"host_band_gap_eV": 1.52, "stable_charges": [0], "transition_levels": []}, "ground_state": {"method": "r²SCAN+rVV10", "program": "our DFT code", "energy_above_hull_meV_per_atom": 0, "magnetic_order": "none"}, "notes_on_the_results": {"notes": ["The defect is neutral at every Fermi level, with no level found in the gap. No positive state was found to be stable in the gap. No negative state was found to be stable in the gap.", "Counting from the valence-band top, the study from r²SCAN+rVV10's energies, in the same gap, has no level in the gap.", "At a charge of 0, it has 4 Cd at 2.28 Å, where Se had 4 Cd at 2.64 Å.", "The remaining notes are on the crystal's structure and ground state.", "At its size, the gap in r²SCAN+rVV10 is typically 20 to 40% too narrow, by our tests, and can be under half the real one."]}, "run_times": {"this_property": ["Our DFT code, r²SCAN single point, 2 runs (2 atoms): 3 s (6×6×6 k-mesh) and 4 s (9×9×9 k-mesh) on 4 vCPUs (Intel Xeon).", "Our DFT code, r²SCAN single point with band energies, 3 runs (2 atoms): from 3 s (6×6×6 k-mesh, bands at 2 k-points) to 4 s (7×7×7 k-mesh, bands at 4 k-points) on 4 vCPUs, summing to 11 s.", "Our DFT code, HSE06 single point with band energies (2 atoms, 7×7×7 k-mesh, bands at 1 k-point): 12 s on 16 vCPUs (AMD EPYC).", "Our DFT code, r²SCAN DFPT Γ-point phonons, permittivity and Born charges with their ground state (2 atoms, 7×7×7 k-mesh, 10×10×10 k-mesh for the density and further k-points of its own for the field's response): 19 s on 4 vCPUs (AMD EPYC).", "pydefect, finite-size charge corrections, 17 runs: 2 to 3 s each on 4 vCPUs, summing to 47 s.", "Its runs, timed or not, include those on the perfect crystal, and the semilocal search for the defect's structures."]}}